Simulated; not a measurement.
{"formula": "Ru2Ge3", "space_group": "P-4c2", "property": "spin–orbit splittings at the band edges", "method": {"name": "r²SCAN with spin–orbit coupling", "program": "dft", "known_error": "In our tests on 11 semiconductors with no atom heavier than tellurium, r²SCAN's split-off energies were typically 5% under the measured ones (in Carrier and Wei, arXiv:cond-mat/0403409), while its gaps are usually too narrow, and its spin splittings have had only one test against measurement (Sakano et al., arXiv:1205.3005)."}, "notes": ["The bands, and so the gap, were made self-consistent with spin–orbit coupling, with no atom moved.", "Coordinates of k are in the reciprocal axes of the conventional cell.", "The remaining notes are on the crystal's structure and ground state.", "A real form can lie above another if it is made at high pressure or temperature. DFT can also misrank two forms, as r²SCAN puts rutile above anatase, and hcp Co above bcc.", "In an intermetallic compound, boride, carbide or silicide of a transition metal, the gap in r²SCAN can be too wide as well as too narrow."], "structure": {"cell": {"a": 5.736, "c": 9.278}, "sites": [["Ru", "2a", 0, 0, 0.25], ["Ru", "2d", 0.5, 0.5, 0], ["Ru", "4i", 0, 0.5, 0.1233], ["Ge", "4e", 0.3265, 0.3265, 0.25], ["Ge", "8j", 0.1517, 0.2823, 0.9143]], "relaxed_in": "r²SCAN", "starting_structure": "a calculated one from the Materials Project"}, "values": {"r²SCAN_gap_without_the_coupling_eV": 0.46, "r²SCAN_gap_with_the_coupling_eV": 0.46, "valence_top_at": "Γ", "conduction_bottom_at": "near k = (0, 0, 0.15)", "valence_spin_splitting_meV": 0, "valence_spin_splitting_coefficient_α_eV_Å": "under 0.05", "conduction_spin_splitting_meV": 0}, "measured": ["Measured: band gap 0.34 eV (tetragonal high-temperature phase, high-temperature phase, gap derived from resistivity, resistivity vs temperature).", "Measured: band gap 0.34 eV (high-temperature, thermal gap)."], "ground_state": {"method": "r²SCAN", "program": "dft", "energy_above_hull_meV_per_atom": 6, "magnetic_order": "none"}, "notes_on_the_results": {"notes": ["Without the coupling, the conduction edge at Γ has three levels within 137 meV. With it, the second pair of levels there lies 125 meV higher than the first, and the third 144 meV higher. The closest fit to one threefold level has a split-off energy of 22 meV. That doesn't count as a value, since unrelated levels can fit so small an energy by chance.", "Without the coupling, the valence edge isn't a threefold level that lies clear of the other bands, so it gets no split-off energy.", "Spins at the valence edge: the band's two branches lie within 1 meV of each other. Near Γ they have no splitting that is linear in k, or one with a coefficient under 0.05 eV Å.", "Spins at the conduction edge: the band's two branches lie within 1 meV of each other. The edge lies 0.099 Å⁻¹ from Γ, where time reversal makes them meet, and 3.3 meV lower than the band there. That is more than the splitting, so the edge has been moved by something else, and no Rashba coefficient describes it.", "The remaining notes are on the crystal's structure and ground state.", "The crystal lies 6 meV per atom above another structure of this formula, one from the Materials Project in space group Pbcn."]}, "run_times": {"this_property": ["r²SCAN+SOC single point with band energies (20 atoms, 75 k-points, with a search for the band edges): 8.9 min on 16 vCPUs (AMD EPYC)."]}}